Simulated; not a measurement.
{"series": "on β-Si₃N₄(0001) with 6.0 NH₂ and 6.0 NH per nm²: M(C₅H₅)₃ binds at N–H and loses Cp as CpH", "what_changes": "the central atom M", "about": "These values are gathered from the members' own records, and the series may have further members that aren't given here. A pair of members is compared in the methods that have both. The methods disagree on it if two put it in opposite orders, each by more than any stated margin, and it's otherwise too close to tell if one is within that margin. Signs are counted likewise. A percentage is null where the mean size is within the margin. Agreement between methods doesn't show that they're right.", "quantities": [{"quantity": "the barrier from the lowest earlier minimum on the surface to the saddle, in eV", "methods_and_checks": ["Plane-wave PAW DFT on slabs in VASP 6.6.1, with no zero-point terms. A learned potential proposed the structures, r²SCAN+rVV10 converged them, and any other method is a single point on those. This sort of step missed our check against measurements. Against 4 measured apparent activation energies, of silanes with silica's OH and of water with Al–CH₃, with zero-point terms added, r²SCAN+rVV10 was off by 0.27 eV on average (31% of their mean size), and too low in 2. On the same structures the error was 0.26 eV (30%) in HSE06-D3(BJ), 0.28 eV (33%) in rev-vdW-DF2, 0.48 eV (56%) in RPBE. Of 5 differences over 0.3 eV between those cases, r²SCAN+rVV10 had the right sign in 3, and was off by 0.45 eV (55%) on average. One reference was measured in supercritical CO₂, and one is our slope through two measured rates. No barrier of a metal precursor, or on a nitride, was checked. As a rough test of energies, one molecule's ligand exchanges in r²SCAN+rVV10 released this share of a whole cycle's measured heat, which includes the film's condensation: 72% for Al₂O₃. These checks, and any counts of repeated searches, are from calculations in our DFT code, another code. On our DFT code's structures for 81 cases, VASP's barriers and energies differed from that code's by a mean 0.016 eV in r²SCAN+rVV10 (1.4% of their mean size), by 0.009 eV or less in HSE06-D3(BJ) and RPBE (under 1%), and by 0.031 eV in rev-vdW-DF2 (3%). In the 38 quickest of 64 cases that were repeated whole, r²SCAN+rVV10's values differed by a median 0.013 eV (1%). But three of those searches ended with another path or site, and had values up to fourfold, or 1.5 eV, apart. RPBE has no dispersion term, so can put a state that dispersion binds, as it does a large adsorbed molecule, far too high. The methods' agreement is therefore also counted without it. A value “on a cluster” is a hybrid's on the slab, corrected to the named method on a cluster that is cut from it, and so isn't independent of that hybrid's."], "members": [{"member": "La", "r²SCAN+rVV10": 1.59, "HSE06-D3(BJ)": 1.63, "rev-vdW-DF2": 1.54, "RPBE": 1.89, "ωB97M-V on a cluster": 1.76}, {"member": "Sc", "r²SCAN+rVV10": 1.52, "HSE06-D3(BJ)": 1.61, "rev-vdW-DF2": 1.44, "RPBE": 1.59, "ωB97M-V on a cluster": 1.74}, {"member": "Y", "r²SCAN+rVV10": 1.72, "HSE06-D3(BJ)": 1.79, "rev-vdW-DF2": 1.62, "RPBE": 1.76, "ωB97M-V on a cluster": 1.95}], "agreement": {"margin": 0.03, "all methods but RPBE and ωB97M-V on a cluster": {"on_each_member's_sign": {"agree": 3, "disagree": 0}, "on_each_pair's_order": {"agree": 2, "disagree": 0, "too_close_to_tell": 1}}, "all methods": {"on_each_member's_sign": {"agree": 3, "disagree": 0}, "on_each_pair's_order": {"agree": 1, "disagree": 1, "too_close_to_tell": 1}}, "HSE06-D3(BJ) against r²SCAN+rVV10": {"on_each_member's_sign": {"agree": 3, "disagree": 0}, "on_each_pair's_order": {"agree": 2, "disagree": 0, "too_close_to_tell": 1}, "mean_difference": 0.0667, "mean_absolute_difference_as_percent_of_the_mean_size": 4.1, "mean_absolute_difference_in_changes_between_members_as_percent_of_their_mean_size": 25.0}, "rev-vdW-DF2 against r²SCAN+rVV10": {"on_each_member's_sign": {"agree": 3, "disagree": 0}, "on_each_pair's_order": {"agree": 3, "disagree": 0}, "mean_difference": -0.0767, "mean_absolute_difference_as_percent_of_the_mean_size": 4.8, "mean_absolute_difference_in_changes_between_members_as_percent_of_their_mean_size": 25.0}, "RPBE against r²SCAN+rVV10": {"on_each_member's_sign": {"agree": 3, "disagree": 0}, "on_each_pair's_order": {"agree": 2, "disagree": 1}, "mean_difference": 0.137, "mean_absolute_difference_as_percent_of_the_mean_size": 8.5, "mean_absolute_difference_in_changes_between_members_as_percent_of_their_mean_size": 130.0}, "ωB97M-V on a cluster against r²SCAN+rVV10": {"on_each_member's_sign": {"agree": 3, "disagree": 0}, "on_each_pair's_order": {"agree": 2, "disagree": 0, "too_close_to_tell": 1}, "mean_difference": 0.207, "mean_absolute_difference_as_percent_of_the_mean_size": 12.8, "mean_absolute_difference_in_changes_between_members_as_percent_of_their_mean_size": 30.0}}}, {"quantity": "the largest rise on the whole way from the reactants to the products, any desorption included, in eV", "methods_and_checks": ["Plane-wave PAW DFT on slabs in VASP 6.6.1, with no zero-point terms. A learned potential proposed the structures, r²SCAN+rVV10 converged them, and any other method is a single point on those. This sort of step missed our check against measurements. Against 4 measured apparent activation energies, of silanes with silica's OH and of water with Al–CH₃, with zero-point terms added, r²SCAN+rVV10 was off by 0.27 eV on average (31% of their mean size), and too low in 2. On the same structures the error was 0.26 eV (30%) in HSE06-D3(BJ), 0.28 eV (33%) in rev-vdW-DF2, 0.48 eV (56%) in RPBE. Of 5 differences over 0.3 eV between those cases, r²SCAN+rVV10 had the right sign in 3, and was off by 0.45 eV (55%) on average. One reference was measured in supercritical CO₂, and one is our slope through two measured rates. No barrier of a metal precursor, or on a nitride, was checked. As a rough test of energies, one molecule's ligand exchanges in r²SCAN+rVV10 released this share of a whole cycle's measured heat, which includes the film's condensation: 72% for Al₂O₃. These checks, and any counts of repeated searches, are from calculations in our DFT code, another code. On our DFT code's structures for 81 cases, VASP's barriers and energies differed from that code's by a mean 0.016 eV in r²SCAN+rVV10 (1.4% of their mean size), by 0.009 eV or less in HSE06-D3(BJ) and RPBE (under 1%), and by 0.031 eV in rev-vdW-DF2 (3%). In the 38 quickest of 64 cases that were repeated whole, r²SCAN+rVV10's values differed by a median 0.013 eV (1%). But three of those searches ended with another path or site, and had values up to fourfold, or 1.5 eV, apart. RPBE has no dispersion term, so can put a state that dispersion binds, as it does a large adsorbed molecule, far too high. The methods' agreement is therefore also counted without it. A value “on a cluster” is a hybrid's on the slab, corrected to the named method on a cluster that is cut from it, and so isn't independent of that hybrid's."], "members": [{"member": "La", "r²SCAN+rVV10": 1.92, "HSE06-D3(BJ)": 1.87, "rev-vdW-DF2": 1.76, "RPBE": 2.4, "ωB97M-V on a cluster": 1.86}, {"member": "Sc", "r²SCAN+rVV10": 1.52, "HSE06-D3(BJ)": 1.61, "rev-vdW-DF2": 1.44, "RPBE": 2.55, "ωB97M-V on a cluster": 1.74}, {"member": "Y", "r²SCAN+rVV10": 1.75, "HSE06-D3(BJ)": 1.79, "rev-vdW-DF2": 1.62, "RPBE": 2.6, "ωB97M-V on a cluster": 1.95}], "agreement": {"margin": 0.03, "all methods but RPBE and ωB97M-V on a cluster": {"on_each_member's_sign": {"agree": 3, "disagree": 0}, "on_each_pair's_order": {"agree": 3, "disagree": 0}}, "all methods": {"on_each_member's_sign": {"agree": 3, "disagree": 0}, "on_each_pair's_order": {"agree": 1, "disagree": 2}}, "HSE06-D3(BJ) against r²SCAN+rVV10": {"on_each_member's_sign": {"agree": 3, "disagree": 0}, "on_each_pair's_order": {"agree": 3, "disagree": 0}, "mean_difference": 0.0267, "mean_absolute_difference_as_percent_of_the_mean_size": 3.5, "mean_absolute_difference_in_changes_between_members_as_percent_of_their_mean_size": 35.0}, "rev-vdW-DF2 against r²SCAN+rVV10": {"on_each_member's_sign": {"agree": 3, "disagree": 0}, "on_each_pair's_order": {"agree": 3, "disagree": 0}, "mean_difference": -0.123, "mean_absolute_difference_as_percent_of_the_mean_size": 7.1, "mean_absolute_difference_in_changes_between_members_as_percent_of_their_mean_size": 20.0}, "RPBE against r²SCAN+rVV10": {"on_each_member's_sign": {"agree": 3, "disagree": 0}, "on_each_pair's_order": {"agree": 1, "disagree": 2}, "mean_difference": 0.787, "mean_absolute_difference_as_percent_of_the_mean_size": 45.5, "mean_absolute_difference_in_changes_between_members_as_percent_of_their_mean_size": 137.5}, "ωB97M-V on a cluster against r²SCAN+rVV10": {"on_each_member's_sign": {"agree": 3, "disagree": 0}, "on_each_pair's_order": {"agree": 2, "disagree": 1}, "mean_difference": 0.12, "mean_absolute_difference_as_percent_of_the_mean_size": 9.2, "mean_absolute_difference_in_changes_between_members_as_percent_of_their_mean_size": 70.0}}}, {"quantity": "the saddle's energy from the gas, in eV", "methods_and_checks": ["Plane-wave PAW DFT on slabs in VASP 6.6.1, with no zero-point terms. A learned potential proposed the structures, r²SCAN+rVV10 converged them, and any other method is a single point on those. This sort of step missed our check against measurements. Against 4 measured apparent activation energies, of silanes with silica's OH and of water with Al–CH₃, with zero-point terms added, r²SCAN+rVV10 was off by 0.27 eV on average (31% of their mean size), and too low in 2. On the same structures the error was 0.26 eV (30%) in HSE06-D3(BJ), 0.28 eV (33%) in rev-vdW-DF2, 0.48 eV (56%) in RPBE. Of 5 differences over 0.3 eV between those cases, r²SCAN+rVV10 had the right sign in 3, and was off by 0.45 eV (55%) on average. One reference was measured in supercritical CO₂, and one is our slope through two measured rates. No barrier of a metal precursor, or on a nitride, was checked. As a rough test of energies, one molecule's ligand exchanges in r²SCAN+rVV10 released this share of a whole cycle's measured heat, which includes the film's condensation: 72% for Al₂O₃. These checks, and any counts of repeated searches, are from calculations in our DFT code, another code. On our DFT code's structures for 81 cases, VASP's barriers and energies differed from that code's by a mean 0.016 eV in r²SCAN+rVV10 (1.4% of their mean size), by 0.009 eV or less in HSE06-D3(BJ) and RPBE (under 1%), and by 0.031 eV in rev-vdW-DF2 (3%). In the 38 quickest of 64 cases that were repeated whole, r²SCAN+rVV10's values differed by a median 0.013 eV (1%). But three of those searches ended with another path or site, and had values up to fourfold, or 1.5 eV, apart. RPBE has no dispersion term, so can put a state that dispersion binds, as it does a large adsorbed molecule, far too high. The methods' agreement is therefore also counted without it. A value “on a cluster” is a hybrid's on the slab, corrected to the named method on a cluster that is cut from it, and so isn't independent of that hybrid's."], "members": [{"member": "La", "r²SCAN+rVV10": 0.37, "HSE06-D3(BJ)": 0.29, "rev-vdW-DF2": 0.49, "RPBE": 2.4, "ωB97M-V on a cluster": 0.43}, {"member": "Sc", "r²SCAN+rVV10": 0.51, "HSE06-D3(BJ)": 0.47, "rev-vdW-DF2": 0.61, "RPBE": 2.55, "ωB97M-V on a cluster": 0.66}, {"member": "Y", "r²SCAN+rVV10": 0.63, "HSE06-D3(BJ)": 0.64, "rev-vdW-DF2": 0.71, "RPBE": 2.6, "ωB97M-V on a cluster": 0.77}], "agreement": {"margin": 0.03, "all methods but RPBE and ωB97M-V on a cluster": {"on_each_member's_sign": {"agree": 3, "disagree": 0}, "on_each_pair's_order": {"agree": 3, "disagree": 0}}, "all methods": {"on_each_member's_sign": {"agree": 3, "disagree": 0}, "on_each_pair's_order": {"agree": 3, "disagree": 0}}, "HSE06-D3(BJ) against r²SCAN+rVV10": {"on_each_member's_sign": {"agree": 3, "disagree": 0}, "on_each_pair's_order": {"agree": 3, "disagree": 0}, "mean_difference": -0.0367, "mean_absolute_difference_as_percent_of_the_mean_size": 8.6, "mean_absolute_difference_in_changes_between_members_as_percent_of_their_mean_size": 34.6}, "rev-vdW-DF2 against r²SCAN+rVV10": {"on_each_member's_sign": {"agree": 3, "disagree": 0}, "on_each_pair's_order": {"agree": 3, "disagree": 0}, "mean_difference": 0.1, "mean_absolute_difference_as_percent_of_the_mean_size": 19.9, "mean_absolute_difference_in_changes_between_members_as_percent_of_their_mean_size": 15.4}, "RPBE against r²SCAN+rVV10": {"on_each_member's_sign": {"agree": 3, "disagree": 0}, "on_each_pair's_order": {"agree": 3, "disagree": 0}, "mean_difference": 2.01, "mean_absolute_difference_as_percent_of_the_mean_size": 400.0, "mean_absolute_difference_in_changes_between_members_as_percent_of_their_mean_size": 26.9}, "ωB97M-V on a cluster against r²SCAN+rVV10": {"on_each_member's_sign": {"agree": 3, "disagree": 0}, "on_each_pair's_order": {"agree": 3, "disagree": 0}, "mean_difference": 0.117, "mean_absolute_difference_as_percent_of_the_mean_size": 23.2, "mean_absolute_difference_in_changes_between_members_as_percent_of_their_mean_size": 34.6}}}, {"quantity": "the adsorption energy, in eV", "methods_and_checks": ["Plane-wave PAW DFT on slabs in VASP 6.6.1, with no zero-point terms. A learned potential proposed the structures, r²SCAN+rVV10 converged them, and any other method is a single point on those. This sort of step missed our check against measurements. Against 4 measured apparent activation energies, of silanes with silica's OH and of water with Al–CH₃, with zero-point terms added, r²SCAN+rVV10 was off by 0.27 eV on average (31% of their mean size), and too low in 2. On the same structures the error was 0.26 eV (30%) in HSE06-D3(BJ), 0.28 eV (33%) in rev-vdW-DF2, 0.48 eV (56%) in RPBE. Of 5 differences over 0.3 eV between those cases, r²SCAN+rVV10 had the right sign in 3, and was off by 0.45 eV (55%) on average. One reference was measured in supercritical CO₂, and one is our slope through two measured rates. No barrier of a metal precursor, or on a nitride, was checked. As a rough test of energies, one molecule's ligand exchanges in r²SCAN+rVV10 released this share of a whole cycle's measured heat, which includes the film's condensation: 72% for Al₂O₃. These checks, and any counts of repeated searches, are from calculations in our DFT code, another code. On our DFT code's structures for 81 cases, VASP's barriers and energies differed from that code's by a mean 0.016 eV in r²SCAN+rVV10 (1.4% of their mean size), by 0.009 eV or less in HSE06-D3(BJ) and RPBE (under 1%), and by 0.031 eV in rev-vdW-DF2 (3%). In the 38 quickest of 64 cases that were repeated whole, r²SCAN+rVV10's values differed by a median 0.013 eV (1%). But three of those searches ended with another path or site, and had values up to fourfold, or 1.5 eV, apart. RPBE has no dispersion term, so can put a state that dispersion binds, as it does a large adsorbed molecule, far too high. The methods' agreement is therefore also counted without it. A value “on a cluster” is a hybrid's on the slab, corrected to the named method on a cluster that is cut from it, and so isn't independent of that hybrid's."], "members": [{"member": "La", "r²SCAN+rVV10": -1.23, "HSE06-D3(BJ)": -1.33, "rev-vdW-DF2": -1.05, "RPBE": 0.51, "ωB97M-V on a cluster": -1.33}, {"member": "Sc", "note": "In its adsorbed state a ligand has slipped on its centre.", "r²SCAN+rVV10": -1.01, "HSE06-D3(BJ)": -1.14, "rev-vdW-DF2": -0.83, "RPBE": 0.96, "ωB97M-V on a cluster": -1.08}, {"member": "Y", "r²SCAN+rVV10": -1.09, "HSE06-D3(BJ)": -1.15, "rev-vdW-DF2": -0.91, "RPBE": 0.84, "ωB97M-V on a cluster": -1.18}], "agreement": {"margin": 0.03, "all methods but RPBE and ωB97M-V on a cluster": {"on_each_member's_sign": {"agree": 3, "disagree": 0}, "on_each_pair's_order": {"agree": 2, "disagree": 0, "too_close_to_tell": 1}}, "all methods": {"on_each_member's_sign": {"agree": 0, "disagree": 3}, "on_each_pair's_order": {"agree": 2, "disagree": 0, "too_close_to_tell": 1}}, "HSE06-D3(BJ) against r²SCAN+rVV10": {"on_each_member's_sign": {"agree": 3, "disagree": 0}, "on_each_pair's_order": {"agree": 2, "disagree": 0, "too_close_to_tell": 1}, "mean_difference": -0.0967, "mean_absolute_difference_as_percent_of_the_mean_size": 8.7, "mean_absolute_difference_in_changes_between_members_as_percent_of_their_mean_size": 31.8}, "rev-vdW-DF2 against r²SCAN+rVV10": {"on_each_member's_sign": {"agree": 3, "disagree": 0}, "on_each_pair's_order": {"agree": 3, "disagree": 0}, "mean_difference": 0.18, "mean_absolute_difference_as_percent_of_the_mean_size": 16.2, "mean_absolute_difference_in_changes_between_members_as_percent_of_their_mean_size": 0.0}, "RPBE against r²SCAN+rVV10": {"on_each_member's_sign": {"agree": 0, "disagree": 3}, "on_each_pair's_order": {"agree": 3, "disagree": 0}, "mean_difference": 1.88, "mean_absolute_difference_as_percent_of_the_mean_size": 169.4, "mean_absolute_difference_in_changes_between_members_as_percent_of_their_mean_size": 104.5}, "ωB97M-V on a cluster against r²SCAN+rVV10": {"on_each_member's_sign": {"agree": 3, "disagree": 0}, "on_each_pair's_order": {"agree": 3, "disagree": 0}, "mean_difference": -0.0867, "mean_absolute_difference_as_percent_of_the_mean_size": 7.8, "mean_absolute_difference_in_changes_between_members_as_percent_of_their_mean_size": 13.6}}}, {"quantity": "the reaction energy, in eV", "methods_and_checks": ["Plane-wave PAW DFT on slabs in VASP 6.6.1, with no zero-point terms. A learned potential proposed the structures, r²SCAN+rVV10 converged them, and any other method is a single point on those. This sort of step missed our check against measurements. Against 4 measured apparent activation energies, of silanes with silica's OH and of water with Al–CH₃, with zero-point terms added, r²SCAN+rVV10 was off by 0.27 eV on average (31% of their mean size), and too low in 2. On the same structures the error was 0.26 eV (30%) in HSE06-D3(BJ), 0.28 eV (33%) in rev-vdW-DF2, 0.48 eV (56%) in RPBE. Of 5 differences over 0.3 eV between those cases, r²SCAN+rVV10 had the right sign in 3, and was off by 0.45 eV (55%) on average. One reference was measured in supercritical CO₂, and one is our slope through two measured rates. No barrier of a metal precursor, or on a nitride, was checked. As a rough test of energies, one molecule's ligand exchanges in r²SCAN+rVV10 released this share of a whole cycle's measured heat, which includes the film's condensation: 72% for Al₂O₃. These checks, and any counts of repeated searches, are from calculations in our DFT code, another code. On our DFT code's structures for 81 cases, VASP's barriers and energies differed from that code's by a mean 0.016 eV in r²SCAN+rVV10 (1.4% of their mean size), by 0.009 eV or less in HSE06-D3(BJ) and RPBE (under 1%), and by 0.031 eV in rev-vdW-DF2 (3%). In the 38 quickest of 64 cases that were repeated whole, r²SCAN+rVV10's values differed by a median 0.013 eV (1%). But three of those searches ended with another path or site, and had values up to fourfold, or 1.5 eV, apart. RPBE has no dispersion term, so can put a state that dispersion binds, as it does a large adsorbed molecule, far too high. The methods' agreement is therefore also counted without it. A value “on a cluster” is a hybrid's on the slab, corrected to the named method on a cluster that is cut from it, and so isn't independent of that hybrid's."], "members": [{"member": "La", "r²SCAN+rVV10": 0.32, "HSE06-D3(BJ)": 0.15, "rev-vdW-DF2": 0.35, "RPBE": 1.11}, {"member": "Sc", "r²SCAN+rVV10": 0.03, "HSE06-D3(BJ)": -0.16, "rev-vdW-DF2": 0.04, "RPBE": 0.67}, {"member": "Y", "r²SCAN+rVV10": 0.35, "HSE06-D3(BJ)": 0.23, "rev-vdW-DF2": 0.38, "RPBE": 1.07}], "agreement": {"margin": 0.03, "all methods but RPBE": {"on_each_member's_sign": {"agree": 2, "disagree": 1}, "on_each_pair's_order": {"agree": 2, "disagree": 0, "too_close_to_tell": 1}}, "all methods": {"on_each_member's_sign": {"agree": 2, "disagree": 1}, "on_each_pair's_order": {"agree": 2, "disagree": 1}}, "HSE06-D3(BJ) against r²SCAN+rVV10": {"on_each_member's_sign": {"agree": 2, "disagree": 0, "too_close_to_tell": 1}, "on_each_pair's_order": {"agree": 2, "disagree": 0, "too_close_to_tell": 1}, "mean_difference": -0.16, "mean_absolute_difference_as_percent_of_the_mean_size": 68.6, "mean_absolute_difference_in_changes_between_members_as_percent_of_their_mean_size": 21.9}, "rev-vdW-DF2 against r²SCAN+rVV10": {"on_each_member's_sign": {"agree": 2, "disagree": 0, "too_close_to_tell": 1}, "on_each_pair's_order": {"agree": 2, "disagree": 0, "too_close_to_tell": 1}, "mean_difference": 0.0233, "mean_absolute_difference_as_percent_of_the_mean_size": 10.0, "mean_absolute_difference_in_changes_between_members_as_percent_of_their_mean_size": 6.3}, "RPBE against r²SCAN+rVV10": {"on_each_member's_sign": {"agree": 2, "disagree": 0, "too_close_to_tell": 1}, "on_each_pair's_order": {"agree": 2, "disagree": 0, "too_close_to_tell": 1}, "mean_difference": 0.717, "mean_absolute_difference_as_percent_of_the_mean_size": 307.1, "mean_absolute_difference_in_changes_between_members_as_percent_of_their_mean_size": 46.9}}}]}